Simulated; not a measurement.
{"material": "amorphous As₂₇Ge₁₅Se₄₃Te₁₅", "nominal_atomic_percent": {"As": 27.0, "Ge": 15.0, "Se": 43.0, "Te": 15.0}, "how_its_cells_were_made": "A learned potential (a NEP) cooled 6 melts of about 100 atoms (starting temperature 1200 K) at 0.7 K/ps, under 0.3 GPa, and another, PET-MAD, annealed them. VASP, in r²SCAN+rVV10 without spin, then relaxed each glass's atoms and volume at 0 K. The melts were cooled under a load, which was chosen to bring six trial glasses near their measured densities. So fast a quench leaves more disorder than a real glass has, and the composition may really crystallise or unmix.", "cell": "Number 2 of 6. One cell's values scatter about the glass's.", "atoms_in_the_cell": {"As": 28, "Ge": 15, "Se": 44, "Te": 15}, "structure": {"method": "A learned potential's quench, last relaxed in r²SCAN+rVV10 by our DFT code.", "cubic_cell_side_angstrom": 14.621, "positions_angstrom": {"As": [[11.77, 4.67, 1.66], [11.23, 2.73, 9.33], [2.89, 1.01, 4.14], [12.03, 11.91, 4.12], [7.78, 9.42, 3.92], [7.01, 12.62, 5.66], [4.24, 12.77, 3.45], [14.2, 7.81, 10.5], [10.82, 9.83, 9.36], [1.92, 13.61, 3.57], [9.65, 12.54, 12.19], [3.89, 13.34, 14.59], [11.11, 7.83, 3.66], [12.81, 0.59, 12.45], [6.77, 14.25, 11.54], [1.66, 9.09, 7.3], [3.07, 6.27, 14.28], [7.44, 10.34, 10.32], [1.78, 8.75, 11.16], [9.73, 3.8, 2.84], [2.53, 1.81, 1.28], [12.21, 0.84, 5.67], [10.44, 5.06, 4.87], [8.71, 9.5, 6.31], [0.63, 3.29, 2.09], [9.16, 8.58, 10.68], [13.65, 2.56, 9.5], [4.65, 12.98, 10.84]], "Ge": [[8.47, 1.96, 5.93], [13.71, 0.17, 8.94], [5.82, 7.61, 12.72], [5.7, 4.3, 5.78], [6.07, 1.69, 8.59], [0.06, 7.87, 14.19], [13.6, 6.28, 5.96], [13.24, 8.7, 2.95], [2.64, 0.71, 8.75], [4.44, 7.16, 5.39], [3.97, 10.77, 4.9], [8.49, 5.44, 0.03], [11.07, 8.96, 5.83], [0.5, 3.26, 7.32], [5.19, 3.94, 13.85]], "Se": [[11.76, 14.2, 7.69], [9.08, 11.84, 6.56], [6.54, 2.43, 4.59], [6.72, 14.57, 13.94], [5.48, 9.06, 10.85], [7.9, 7.64, 13.9], [5.89, 4.0, 8.12], [1.41, 6.91, 1.25], [12.61, 10.74, 6.15], [0.82, 2.27, 4.31], [7.29, 11.71, 3.46], [5.61, 10.89, 6.65], [0.22, 7.57, 4.35], [9.94, 12.69, 1.0], [7.5, 3.38, 13.99], [9.38, 3.99, 6.72], [4.16, 8.4, 14.21], [13.44, 13.87, 4.36], [13.74, 11.0, 2.63], [4.56, 5.13, 1.19], [8.15, 0.75, 7.96], [4.62, 0.09, 7.61], [0.91, 14.27, 7.49], [14.17, 2.46, 11.83], [8.29, 5.69, 2.37], [4.07, 11.46, 1.44], [10.74, 4.86, 14.09], [3.55, 4.96, 4.98], [6.73, 6.45, 5.58], [2.74, 14.4, 10.94], [0.67, 5.7, 7.48], [7.58, 11.28, 12.52], [3.9, 8.14, 7.5], [6.01, 1.87, 10.94], [12.66, 7.99, 0.73], [14.27, 6.35, 12.4], [10.14, 12.09, 9.89], [2.43, 3.04, 8.84], [13.67, 13.55, 10.95], [1.81, 11.0, 5.82], [12.72, 4.27, 4.98], [11.86, 7.26, 7.29], [4.08, 8.71, 3.64], [3.94, 11.77, 12.77]], "Te": [[8.6, 5.0, 10.73], [11.35, 11.34, 13.76], [12.91, 2.29, 1.37], [9.15, 0.31, 0.17], [0.86, 10.15, 13.21], [3.24, 2.25, 13.38], [5.06, 5.4, 11.65], [9.92, 0.42, 4.45], [10.51, 1.24, 11.35], [8.22, 6.99, 8.85], [1.91, 10.68, 9.38], [1.36, 14.21, 0.53], [12.78, 9.96, 11.13], [9.83, 9.58, 2.28], [11.34, 5.03, 10.54]]}}, "density": {"method": "The volume that VASP's r²SCAN+rVV10 gave after the learned potential's quench.", "known_error": "It was about 4% under the measured density in 32 chalcogenide glasses and films.", "g_per_cm3": 4.56}, "thermal_conductivity": {"method": "Calculated by the harmonic theory of Allen and Feldman, in r²SCAN+rVV10 without spin, by our plane-wave PAW DFT code. That relaxed the cell's atoms again at its volume, to 0.003 eV/Å, and found its force constants by perturbation theory, at 300 eV and Γ. They were interpolated to 4×4×4 wavevectors, with the long-ranged forces of the Born charges. A mode's diffusivity sums its couplings to the others by the heat flux, and we gave that sum's delta function a Gaussian's standard deviation of 0.36 meV, which is four spacings of the lower half of the modes. The modes have Bose–Einstein statistics, and the structure is frozen at every temperature. Anharmonicity, the long free paths of sound waves, any electrons' heat and a film's interfaces are left out.", "known_error": "It usually reads low, and it failed its check on changes. For about 35 chalcogenide glasses and films at room temperature, it gave a median of about 0.75 of the measured value, and 0.6 to 1.15 for eight in ten. Most bulk selenides read about 0.7, as did Ge₂Sb₂Te₅, the best-measured film, while one laboratory's films and two Te-rich glasses mostly read high. It followed the changes among bulk Ge–Ga–Se glasses, but among like tellurides it did worse than assuming none. Other temperatures are unchecked, and many such glasses soften or crystallise below 600 K.", "at_300_k_w_per_m_k": 0.132, "along_x_y_and_z_at_300_k_w_per_m_k": [0.159, 0.125, 0.112], "by_temperature_w_per_m_k": {"100 K": 0.12, "150 K": 0.127, "200 K": 0.13, "250 K": 0.131, "300 K": 0.132, "400 K": 0.133, "500 K": 0.133, "600 K": 0.133}}, "dielectric_response": {"method": "Perturbation theory in r²SCAN+rVV10 by our DFT code, on one shifted k-point, with the ions' part from the harmonic modes at Γ. One soft mode can dominate that part in a cell.", "known_error": "These weren't checked against measurements, and defect levels in a quenched cell's gap can inflate them. In 99 chalcogenide cells the electronic constant was a median 6% above that of a method in VASP, and the static one 9%.", "electronic_dielectric_constant": 8.26, "static_dielectric_constant": 10.6, "mean_born_charges_e": {"As": 0.91, "Ge": 2.45, "Se": -1.26, "Te": -0.47}}, "run_times": ["r²SCAN+rVV10 relaxation, perturbation theory with a field and Allen–Feldman sums in our DFT code (102 atoms): 1,243 s on 16 vCPUs (AMD EPYC)."]}